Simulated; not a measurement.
{"formula": "Na2PdC2", "space_group": "P-3m1", "property": "band gap", "method": {"name": "HSE06, without phonons or spin–orbit coupling, but for the values that name the coupling", "program": "dft", "known_error": "In our tests on nine compounds of Pd, Pt or Ir without moments, none an oxide, fluoride or chloride, HSE06 missed the measured gap by 0.3 eV on average, either way."}, "values": {"band_gap_eV": 1.5, "gap_type": "indirect", "valence_top_at": "K", "conduction_bottom_at": "L", "least_direct_gap_eV": 1.73, "least_direct_gap_at": "L", "band_gap_with_spin_orbit_eV": 1.41}, "measured": ["Measured: smallest direct gap 2.09 eV (powder, diffuse reflectance)."], "structure": {"cell": {"a": 4.44, "c": 5.245}, "sites": [["Na", "2d", "1/3", "2/3", 0.2812], ["Pd", "1a", 0, 0, 0], ["C", "2c", 0, 0, 0.3799]], "relaxed_in": "r²SCAN", "starting_structure": "a calculated one from the Materials Project"}, "ground_state": {"method": "r²SCAN", "program": "dft", "energy_above_hull_meV_per_atom": 23, "band_gap_eV": 1.02, "magnetic_order": "none"}, "notes_on_the_results": {"notes": ["The gap with spin–orbit coupling is HSE06's, less the 0.09 eV that the coupling takes from the gap in r²SCAN on this structure."]}, "run_times": {"this_property": ["HSE06 single point with band energies (5 atoms, 144 k-points, bands at 1 k-point): 9 s on 16 vCPUs (AMD EPYC).", "r²SCAN+SOC single point with band energies (5 atoms, 5×5×5 k-mesh, with a search for the band edges over many further k-points): 6 s on 16 vCPUs (AMD EPYC).", "Together these used 4.0 vCPU-minutes.", "Of these, the runs added for a study of the band edges with spin–orbit coupling (methods run: r²SCAN+SOC) used 96 vCPU-seconds.", "A calculation may also rest on runs that weren't added for it."]}}